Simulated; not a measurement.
{"series": "insertion in a surface bond, as the face changes (reaction: SnCl₂(g) + H* → SnHCl₂*; crystal: Ge; cover of the other sites: H; at a surface Ge atom)", "what_changes": "the face", "about": "These values are gathered from the members' own records, and the series may have further members that aren't given here. A pair of members is compared in the methods that have both. The methods disagree on it if two put it in opposite orders, each by more than any stated margin, and it's otherwise too close to tell if one is within that margin. Signs are counted likewise. A percentage is null where the mean size is within the margin. Agreement between methods doesn't show that they're right.", "quantities": [{"quantity": "the barrier from the lowest earlier minimum on the surface to the saddle, in eV", "methods_and_checks": ["Plane-wave PAW DFT on slabs in the DFT code, with no zero-point terms. A learned potential proposed the structures, r²SCAN+rVV10 converged them, and any other method is a single point on those. This sort of step hasn't been checked against measurements. Where 17 of our saddles' energies from the gas were set against experiments, mostly for small molecules on silicon and metals, r²SCAN+rVV10 was off by 0.38 eV on average (70% of their mean size), and too low in 16. On the same structures the error was 0.30 eV (55%) in rev-vdW-DF2, 0.28 eV (51%) in RPBE. RPBE has no dispersion term, so can put a state that dispersion binds, as it does a large adsorbed molecule, far too high. The methods' agreement is therefore also counted without it. A value “on a cluster” is a hybrid's on the slab, corrected to the named method on a cluster that is cut from it, and so isn't independent of that hybrid's."], "members": [{"member": "(001)-2×1", "note": "Its own record lists a doubt.", "r²SCAN+rVV10": 1.45, "CCSD(T) on a cluster": 1.58, "HSE06-D3(BJ)": 1.48, "rev-vdW-DF2": 1.38, "RPBE": 1.21, "ωB97M-V on a cluster": 1.6}, {"member": "(110)", "r²SCAN+rVV10": 1.45, "CCSD(T) on a cluster": 1.59, "HSE06-D3(BJ)": 1.49, "rev-vdW-DF2": 1.47, "RPBE": 1.64, "ωB97M-V on a cluster": 1.58}, {"member": "(111)", "r²SCAN+rVV10": 1.31, "CCSD(T) on a cluster": 1.44, "HSE06-D3(BJ)": 1.36, "rev-vdW-DF2": 1.31, "RPBE": 1.42, "ωB97M-V on a cluster": 1.45}], "agreement": {"margin": 0.03, "all methods but CCSD(T) on a cluster and RPBE and ωB97M-V on a cluster": {"on_each_member's_sign": {"agree": 3, "disagree": 0}, "on_each_pair's_order": {"agree": 2, "disagree": 0, "too_close_to_tell": 1}}, "all methods": {"on_each_member's_sign": {"agree": 3, "disagree": 0}, "on_each_pair's_order": {"agree": 1, "disagree": 1, "too_close_to_tell": 1}}, "HSE06-D3(BJ) against r²SCAN+rVV10": {"on_each_member's_sign": {"agree": 3, "disagree": 0}, "on_each_pair's_order": {"agree": 2, "disagree": 0, "too_close_to_tell": 1}, "mean_difference": 0.04, "mean_absolute_difference_as_percent_of_the_mean_size": 2.9, "mean_absolute_difference_in_changes_between_members_as_percent_of_their_mean_size": 14.3}, "rev-vdW-DF2 against r²SCAN+rVV10": {"on_each_member's_sign": {"agree": 3, "disagree": 0}, "on_each_pair's_order": {"agree": 2, "disagree": 0, "too_close_to_tell": 1}, "mean_difference": -0.0167, "mean_absolute_difference_as_percent_of_the_mean_size": 2.1, "mean_absolute_difference_in_changes_between_members_as_percent_of_their_mean_size": 64.3}, "CCSD(T) on a cluster against r²SCAN+rVV10": {"on_each_member's_sign": {"agree": 3, "disagree": 0}, "on_each_pair's_order": {"agree": 2, "disagree": 0, "too_close_to_tell": 1}, "mean_difference": 0.133, "mean_absolute_difference_as_percent_of_the_mean_size": 9.5, "mean_absolute_difference_in_changes_between_members_as_percent_of_their_mean_size": 7.1}, "RPBE against r²SCAN+rVV10": {"on_each_member's_sign": {"agree": 3, "disagree": 0}, "on_each_pair's_order": {"agree": 1, "disagree": 1, "too_close_to_tell": 1}, "mean_difference": 0.02, "mean_absolute_difference_as_percent_of_the_mean_size": 12.8, "mean_absolute_difference_in_changes_between_members_as_percent_of_their_mean_size": 307.1}, "ωB97M-V on a cluster against r²SCAN+rVV10": {"on_each_member's_sign": {"agree": 3, "disagree": 0}, "on_each_pair's_order": {"agree": 2, "disagree": 0, "too_close_to_tell": 1}, "mean_difference": 0.14, "mean_absolute_difference_as_percent_of_the_mean_size": 10.0, "mean_absolute_difference_in_changes_between_members_as_percent_of_their_mean_size": 14.3}}}, {"quantity": "the largest rise on the whole way from the reactants to the products, any desorption included, in eV", "methods_and_checks": ["Plane-wave PAW DFT on slabs in the DFT code, with no zero-point terms. A learned potential proposed the structures, r²SCAN+rVV10 converged them, and any other method is a single point on those. This sort of step hasn't been checked against measurements. Where 17 of our saddles' energies from the gas were set against experiments, mostly for small molecules on silicon and metals, r²SCAN+rVV10 was off by 0.38 eV on average (70% of their mean size), and too low in 16. On the same structures the error was 0.30 eV (55%) in rev-vdW-DF2, 0.28 eV (51%) in RPBE. RPBE has no dispersion term, so can put a state that dispersion binds, as it does a large adsorbed molecule, far too high. The methods' agreement is therefore also counted without it. A value “on a cluster” is a hybrid's on the slab, corrected to the named method on a cluster that is cut from it, and so isn't independent of that hybrid's."], "members": [{"member": "(001)-2×1", "note": "Its own record lists a doubt.", "r²SCAN+rVV10": 1.45, "CCSD(T) on a cluster": 1.58, "HSE06-D3(BJ)": 1.48, "rev-vdW-DF2": 1.38, "RPBE": 1.47, "ωB97M-V on a cluster": 1.6}, {"member": "(110)", "r²SCAN+rVV10": 1.45, "CCSD(T) on a cluster": 1.59, "HSE06-D3(BJ)": 1.49, "rev-vdW-DF2": 1.47, "RPBE": 1.64, "ωB97M-V on a cluster": 1.58}, {"member": "(111)", "r²SCAN+rVV10": 1.31, "CCSD(T) on a cluster": 1.44, "HSE06-D3(BJ)": 1.36, "rev-vdW-DF2": 1.31, "RPBE": 1.46, "ωB97M-V on a cluster": 1.45}], "agreement": {"margin": 0.03, "all methods but CCSD(T) on a cluster and RPBE and ωB97M-V on a cluster": {"on_each_member's_sign": {"agree": 3, "disagree": 0}, "on_each_pair's_order": {"agree": 2, "disagree": 0, "too_close_to_tell": 1}}, "all methods": {"on_each_member's_sign": {"agree": 3, "disagree": 0}, "on_each_pair's_order": {"agree": 1, "disagree": 0, "too_close_to_tell": 2}}, "HSE06-D3(BJ) against r²SCAN+rVV10": {"on_each_member's_sign": {"agree": 3, "disagree": 0}, "on_each_pair's_order": {"agree": 2, "disagree": 0, "too_close_to_tell": 1}, "mean_difference": 0.04, "mean_absolute_difference_as_percent_of_the_mean_size": 2.9, "mean_absolute_difference_in_changes_between_members_as_percent_of_their_mean_size": 14.3}, "rev-vdW-DF2 against r²SCAN+rVV10": {"on_each_member's_sign": {"agree": 3, "disagree": 0}, "on_each_pair's_order": {"agree": 2, "disagree": 0, "too_close_to_tell": 1}, "mean_difference": -0.0167, "mean_absolute_difference_as_percent_of_the_mean_size": 2.1, "mean_absolute_difference_in_changes_between_members_as_percent_of_their_mean_size": 64.3}, "CCSD(T) on a cluster against r²SCAN+rVV10": {"on_each_member's_sign": {"agree": 3, "disagree": 0}, "on_each_pair's_order": {"agree": 2, "disagree": 0, "too_close_to_tell": 1}, "mean_difference": 0.133, "mean_absolute_difference_as_percent_of_the_mean_size": 9.5, "mean_absolute_difference_in_changes_between_members_as_percent_of_their_mean_size": 7.1}, "RPBE against r²SCAN+rVV10": {"on_each_member's_sign": {"agree": 3, "disagree": 0}, "on_each_pair's_order": {"agree": 1, "disagree": 0, "too_close_to_tell": 2}, "mean_difference": 0.12, "mean_absolute_difference_as_percent_of_the_mean_size": 8.6, "mean_absolute_difference_in_changes_between_members_as_percent_of_their_mean_size": 121.4}, "ωB97M-V on a cluster against r²SCAN+rVV10": {"on_each_member's_sign": {"agree": 3, "disagree": 0}, "on_each_pair's_order": {"agree": 2, "disagree": 0, "too_close_to_tell": 1}, "mean_difference": 0.14, "mean_absolute_difference_as_percent_of_the_mean_size": 10.0, "mean_absolute_difference_in_changes_between_members_as_percent_of_their_mean_size": 14.3}}}, {"quantity": "the saddle's energy from the gas, in eV", "methods_and_checks": ["Plane-wave PAW DFT on slabs in the DFT code, with no zero-point terms. A learned potential proposed the structures, r²SCAN+rVV10 converged them, and any other method is a single point on those. This sort of step hasn't been checked against measurements. Where 17 of our saddles' energies from the gas were set against experiments, mostly for small molecules on silicon and metals, r²SCAN+rVV10 was off by 0.38 eV on average (70% of their mean size), and too low in 16. On the same structures the error was 0.30 eV (55%) in rev-vdW-DF2, 0.28 eV (51%) in RPBE. RPBE has no dispersion term, so can put a state that dispersion binds, as it does a large adsorbed molecule, far too high. The methods' agreement is therefore also counted without it. A value “on a cluster” is a hybrid's on the slab, corrected to the named method on a cluster that is cut from it, and so isn't independent of that hybrid's."], "members": [{"member": "(001)-2×1", "note": "Its own record lists a doubt.", "r²SCAN+rVV10": 0.68, "CCSD(T) on a cluster": 0.78, "HSE06-D3(BJ)": 0.55, "rev-vdW-DF2": 0.72, "RPBE": 1.47, "ωB97M-V on a cluster": 0.79}, {"member": "(110)", "r²SCAN+rVV10": 0.8, "CCSD(T) on a cluster": 0.91, "HSE06-D3(BJ)": 0.7, "rev-vdW-DF2": 0.87, "RPBE": 1.63, "ωB97M-V on a cluster": 0.9}, {"member": "(111)", "r²SCAN+rVV10": 0.76, "CCSD(T) on a cluster": 0.85, "HSE06-D3(BJ)": 0.63, "rev-vdW-DF2": 0.82, "RPBE": 1.46, "ωB97M-V on a cluster": 0.86}], "agreement": {"margin": 0.03, "all methods but CCSD(T) on a cluster and RPBE and ωB97M-V on a cluster": {"on_each_member's_sign": {"agree": 3, "disagree": 0}, "on_each_pair's_order": {"agree": 3, "disagree": 0}}, "all methods": {"on_each_member's_sign": {"agree": 3, "disagree": 0}, "on_each_pair's_order": {"agree": 2, "disagree": 0, "too_close_to_tell": 1}}, "HSE06-D3(BJ) against r²SCAN+rVV10": {"on_each_member's_sign": {"agree": 3, "disagree": 0}, "on_each_pair's_order": {"agree": 3, "disagree": 0}, "mean_difference": -0.12, "mean_absolute_difference_as_percent_of_the_mean_size": 16.1, "mean_absolute_difference_in_changes_between_members_as_percent_of_their_mean_size": 25.0}, "rev-vdW-DF2 against r²SCAN+rVV10": {"on_each_member's_sign": {"agree": 3, "disagree": 0}, "on_each_pair's_order": {"agree": 3, "disagree": 0}, "mean_difference": 0.0567, "mean_absolute_difference_as_percent_of_the_mean_size": 7.6, "mean_absolute_difference_in_changes_between_members_as_percent_of_their_mean_size": 25.0}, "CCSD(T) on a cluster against r²SCAN+rVV10": {"on_each_member's_sign": {"agree": 3, "disagree": 0}, "on_each_pair's_order": {"agree": 3, "disagree": 0}, "mean_difference": 0.1, "mean_absolute_difference_as_percent_of_the_mean_size": 13.4, "mean_absolute_difference_in_changes_between_members_as_percent_of_their_mean_size": 16.7}, "RPBE against r²SCAN+rVV10": {"on_each_member's_sign": {"agree": 3, "disagree": 0}, "on_each_pair's_order": {"agree": 2, "disagree": 0, "too_close_to_tell": 1}, "mean_difference": 0.773, "mean_absolute_difference_as_percent_of_the_mean_size": 103.6, "mean_absolute_difference_in_changes_between_members_as_percent_of_their_mean_size": 108.3}, "ωB97M-V on a cluster against r²SCAN+rVV10": {"on_each_member's_sign": {"agree": 3, "disagree": 0}, "on_each_pair's_order": {"agree": 3, "disagree": 0}, "mean_difference": 0.103, "mean_absolute_difference_as_percent_of_the_mean_size": 13.8, "mean_absolute_difference_in_changes_between_members_as_percent_of_their_mean_size": 8.3}}}, {"quantity": "the adsorption energy, in eV", "methods_and_checks": ["Plane-wave PAW DFT on slabs in the DFT code, with no zero-point terms. A learned potential proposed the structures, r²SCAN+rVV10 converged them, and any other method is a single point on those. This sort of step hasn't been checked against measurements. Where 17 of our saddles' energies from the gas were set against experiments, mostly for small molecules on silicon and metals, r²SCAN+rVV10 was off by 0.38 eV on average (70% of their mean size), and too low in 16. On the same structures the error was 0.30 eV (55%) in rev-vdW-DF2, 0.28 eV (51%) in RPBE. RPBE has no dispersion term, so can put a state that dispersion binds, as it does a large adsorbed molecule, far too high. The methods' agreement is therefore also counted without it. A value “on a cluster” is a hybrid's on the slab, corrected to the named method on a cluster that is cut from it, and so isn't independent of that hybrid's."], "members": [{"member": "(001)-2×1", "note": "Its own record lists a doubt.", "r²SCAN+rVV10": -0.77, "CCSD(T) on a cluster": -0.8, "HSE06-D3(BJ)": -0.93, "rev-vdW-DF2": -0.65, "RPBE": 0.26, "ωB97M-V on a cluster": -0.81}, {"member": "(110)", "r²SCAN+rVV10": -0.65, "CCSD(T) on a cluster": -0.68, "HSE06-D3(BJ)": -0.8, "rev-vdW-DF2": -0.6, "RPBE": -0.01, "ωB97M-V on a cluster": -0.69}, {"member": "(111)", "r²SCAN+rVV10": -0.54, "CCSD(T) on a cluster": -0.59, "HSE06-D3(BJ)": -0.72, "rev-vdW-DF2": -0.49, "RPBE": 0.03, "ωB97M-V on a cluster": -0.59}], "agreement": {"margin": 0.03, "all methods but CCSD(T) on a cluster and RPBE and ωB97M-V on a cluster": {"on_each_member's_sign": {"agree": 3, "disagree": 0}, "on_each_pair's_order": {"agree": 3, "disagree": 0}}, "all methods": {"on_each_member's_sign": {"agree": 0, "disagree": 1, "too_close_to_tell": 2}, "on_each_pair's_order": {"agree": 1, "disagree": 2}}, "HSE06-D3(BJ) against r²SCAN+rVV10": {"on_each_member's_sign": {"agree": 3, "disagree": 0}, "on_each_pair's_order": {"agree": 3, "disagree": 0}, "mean_difference": -0.163, "mean_absolute_difference_as_percent_of_the_mean_size": 25.0, "mean_absolute_difference_in_changes_between_members_as_percent_of_their_mean_size": 13.0}, "rev-vdW-DF2 against r²SCAN+rVV10": {"on_each_member's_sign": {"agree": 3, "disagree": 0}, "on_each_pair's_order": {"agree": 3, "disagree": 0}, "mean_difference": 0.0733, "mean_absolute_difference_as_percent_of_the_mean_size": 11.2, "mean_absolute_difference_in_changes_between_members_as_percent_of_their_mean_size": 30.4}, "CCSD(T) on a cluster against r²SCAN+rVV10": {"on_each_member's_sign": {"agree": 3, "disagree": 0}, "on_each_pair's_order": {"agree": 3, "disagree": 0}, "mean_difference": -0.0367, "mean_absolute_difference_as_percent_of_the_mean_size": 5.6, "mean_absolute_difference_in_changes_between_members_as_percent_of_their_mean_size": 8.7}, "RPBE against r²SCAN+rVV10": {"on_each_member's_sign": {"agree": 0, "disagree": 1, "too_close_to_tell": 2}, "on_each_pair's_order": {"agree": 1, "disagree": 2}, "mean_difference": 0.747, "mean_absolute_difference_as_percent_of_the_mean_size": 114.3, "mean_absolute_difference_in_changes_between_members_as_percent_of_their_mean_size": 200.0}, "ωB97M-V on a cluster against r²SCAN+rVV10": {"on_each_member's_sign": {"agree": 3, "disagree": 0}, "on_each_pair's_order": {"agree": 3, "disagree": 0}, "mean_difference": -0.0433, "mean_absolute_difference_as_percent_of_the_mean_size": 6.6, "mean_absolute_difference_in_changes_between_members_as_percent_of_their_mean_size": 4.3}}}, {"quantity": "the reaction energy, in eV", "methods_and_checks": ["Plane-wave PAW DFT on slabs in the DFT code, with no zero-point terms. A learned potential proposed the structures, r²SCAN+rVV10 converged them, and any other method is a single point on those. This sort of step hasn't been checked against measurements. Where 17 of our saddles' energies from the gas were set against experiments, mostly for small molecules on silicon and metals, r²SCAN+rVV10 was off by 0.38 eV on average (70% of their mean size), and too low in 16. On the same structures the error was 0.30 eV (55%) in rev-vdW-DF2, 0.28 eV (51%) in RPBE. RPBE has no dispersion term, so can put a state that dispersion binds, as it does a large adsorbed molecule, far too high. The methods' agreement is therefore also counted without it. A value “on a cluster” is a hybrid's on the slab, corrected to the named method on a cluster that is cut from it, and so isn't independent of that hybrid's."], "members": [{"member": "(001)-2×1", "note": "Its own record lists a doubt. In RPBE another of its products lies lower.", "r²SCAN+rVV10": -0.82, "HSE06-D3(BJ)": -1.02, "rev-vdW-DF2": -0.54, "RPBE": 0.22}, {"member": "(110)", "r²SCAN+rVV10": -0.68, "CCSD(T) on a cluster": -0.71, "HSE06-D3(BJ)": -0.86, "rev-vdW-DF2": -0.41, "RPBE": 0.22, "ωB97M-V on a cluster": -0.74}, {"member": "(111)", "r²SCAN+rVV10": -0.67, "CCSD(T) on a cluster": -0.73, "HSE06-D3(BJ)": -0.89, "rev-vdW-DF2": -0.42, "RPBE": 0.18, "ωB97M-V on a cluster": -0.76}], "agreement": {"margin": 0.03, "all methods but RPBE and CCSD(T) on a cluster and ωB97M-V on a cluster": {"on_each_member's_sign": {"agree": 3, "disagree": 0}, "on_each_pair's_order": {"agree": 2, "disagree": 0, "too_close_to_tell": 1}}, "all methods": {"on_each_member's_sign": {"agree": 0, "disagree": 3}, "on_each_pair's_order": {"agree": 0, "disagree": 1, "too_close_to_tell": 2}}, "HSE06-D3(BJ) against r²SCAN+rVV10": {"on_each_member's_sign": {"agree": 3, "disagree": 0}, "on_each_pair's_order": {"agree": 2, "disagree": 0, "too_close_to_tell": 1}, "mean_difference": -0.2, "mean_absolute_difference_as_percent_of_the_mean_size": 27.6, "mean_absolute_difference_in_changes_between_members_as_percent_of_their_mean_size": 26.7}, "rev-vdW-DF2 against r²SCAN+rVV10": {"on_each_member's_sign": {"agree": 3, "disagree": 0}, "on_each_pair's_order": {"agree": 2, "disagree": 0, "too_close_to_tell": 1}, "mean_difference": 0.267, "mean_absolute_difference_as_percent_of_the_mean_size": 36.9, "mean_absolute_difference_in_changes_between_members_as_percent_of_their_mean_size": 20.0}, "RPBE against r²SCAN+rVV10": {"on_each_member's_sign": {"agree": 0, "disagree": 3}, "on_each_pair's_order": {"agree": 0, "disagree": 1, "too_close_to_tell": 2}, "mean_difference": 0.93, "mean_absolute_difference_as_percent_of_the_mean_size": 128.6, "mean_absolute_difference_in_changes_between_members_as_percent_of_their_mean_size": 126.7}, "CCSD(T) on a cluster against r²SCAN+rVV10": {"on_each_member's_sign": {"agree": 2, "disagree": 0}, "on_each_pair's_order": {"agree": 0, "disagree": 0, "too_close_to_tell": 1}, "mean_difference": -0.045, "mean_absolute_difference_as_percent_of_the_mean_size": 6.7, "mean_absolute_difference_in_changes_between_members_as_percent_of_their_mean_size": null}, "ωB97M-V on a cluster against r²SCAN+rVV10": {"on_each_member's_sign": {"agree": 2, "disagree": 0}, "on_each_pair's_order": {"agree": 0, "disagree": 0, "too_close_to_tell": 1}, "mean_difference": -0.075, "mean_absolute_difference_as_percent_of_the_mean_size": 11.1, "mean_absolute_difference_in_changes_between_members_as_percent_of_their_mean_size": null}}}]}